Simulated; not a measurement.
{"formula": "Mn2IrPt9", "space_group": "P4/mmm", "property": "Bader charges", "method": {"name": "r²SCAN, with Bader's analysis of the density", "program": "our DFT code", "known_error": "In our tests on over 100 crystals, our DFT code's and VASP's mean charges of an element differed by 0.01 e in the median, and by about 0.3 e at most, in perchlorates, where our DFT code's match a calculation with all the electrons."}, "notes": ["Sites are numbered by element in the order of the structure's list, and are given only where an element's atoms differ by 0.05 e or more.", "A Bader charge is not an oxidation state: in a salt it's usually smaller, and in an alloy it also counts how the atoms share the space.", "Our own script averages the atoms' charges, and gives any maximum of the density on a bond between two like atoms of a non-metal or metalloid to those atoms.", "Electrons between the atoms, as in an electride, count as an atom's unless the density has a maximum there.", "The values leave out spin–orbit coupling.", "The remaining notes are on the crystal's structure and ground state.", "The magnetic orders were compared without spin–orbit coupling, which is strong on Ir, and can change which is lowest.", "r²SCAN can give a metal moments that are too large, or that the real one lacks, and can choose the wrong order."], "structure": {"cell": {"a": 3.91, "c": 11.782}, "sites": [["Mn", "2g", 0, 0, 0.3338], ["Ir", "1a", 0, 0, 0], ["Pt", "1c", 0.5, 0.5, 0], ["Pt", "2e", 0, 0.5, 0.5], ["Pt", "2h", 0.5, 0.5, 0.3346], ["Pt", "4i", 0, 0.5, 0.1677]], "relaxed_in": "r²SCAN", "starting_structure": "a calculated one from the Alexandria database"}, "values": {"mean_charges_e": {"Mn": 1.12, "Ir": 0.17, "Pt": -0.27}, "charges_of_unlike_sites_e": {"Pt1": -0.08, "Pt2": -0.36, "Pt3": -0.35, "Pt4": -0.22}, "mean_basin_volumes_Å3": {"Mn": 9.6, "Ir": 15.0, "Pt": 16.2}}, "ground_state": {"method": "r²SCAN", "program": "our DFT code", "energy_above_hull_meV_per_atom": 47, "magnetic_order": "antiferromagnetic"}, "run_times": {"this_property": ["Our DFT code, r²SCAN single point with Bader charges (24 atoms, 392 k-points, spin-polarised): 1.9 min on 16 vCPUs (Intel Xeon)."]}}